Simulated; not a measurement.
{"formula": "SrCa5S6", "space_group": "C2/m", "property": "Seebeck coefficient against doping and temperature", "of": {"carriers": "holes"}, "method": {"name": "Boltzmann equation at a constant relaxation time, on r²SCAN's bands with spin–orbit coupling", "program": "The DFT code and BoltzTraP2 26.3.1", "known_error": "In our only tests with gaps over 1 eV in r²SCAN, on three oxides and TiCoSb, whose gaps reach 2.2 eV, it fell short of all 14 measured coefficients, typically by a third."}, "notes": ["BoltzTraP2 interpolated the bands from 430 k-points that symmetry leaves distinct, and misses further points near the edges by about 1 meV.", "Each mass is that of one parabolic band with as many holes and the same conductivity or Seebeck coefficient.", "The values without an axis are for grains of all orientations side by side. In so low a symmetry the axes are the conductivity's principal ones, which are found anew at each doping and temperature.", "While one sign of carrier conducts, the coefficient depends on how the relaxation time changes with energy, and not on its length. The second set of values has scattering in proportion to the density of states, which in doped crystals missed measurements by more, nearly always falling short, and sometimes had the wrong sign.", "Doping only moves the Fermi level in the static crystal's bands, which is crude at 10²¹ per cm³. Phonon drag and polarons are left out, and whether the crystal can be so doped or so heated isn't calculated.", "The remaining notes are on the crystal's structure and ground state.", "The gap in r²SCAN is typically 20 to 30% too narrow, by our tests."], "caution": "Some of these results are doubtful; see the notes after them.", "values": {"net_doping_per_cm3": [1e+18, 1e+19, 1e+20, 1e+21], "seebeck_coefficient_microvolt_per_K": {"300 K": [530, 334, 161, 59], "600 K": [647, 450, 261, 110], "900 K": [713, 515, 321, 148]}, "seebeck_coefficient_with_scattering_by_density_of_states_microvolt_per_K": {"300 K": [460, 266, 99, 30], "600 K": [566, 370, 184, 60], "900 K": [632, 434, 243, 88]}, "seebeck_coefficient_by_axis_microvolt_per_K": {"best conducting": {"300 K": [530, 334, 161, 60], "600 K": [647, 450, 261, 111], "900 K": [713, 515, 321, 148]}, "second": {"300 K": [530, 334, 161, 58], "600 K": [647, 450, 261, 110], "900 K": [714, 516, 321, 149]}, "third": {"300 K": [530, 334, 162, 59], "600 K": [648, 449, 260, 110], "900 K": [713, 515, 321, 149]}}, "conductivity_over_relaxation_time_1e18_per_ohm_m_s": {"300 K": [0.031, 0.3, 2.9, 25], "600 K": [0.028, 0.27, 2.7, 25], "900 K": [0.026, 0.26, 2.5, 24]}, "conductivity_over_relaxation_time_by_axis_1e18_per_ohm_m_s": {"best conducting": {"300 K": [0.031, 0.31, 2.9, 26], "600 K": [0.028, 0.28, 2.7, 25], "900 K": [0.026, 0.26, 2.5, 24]}, "second": {"300 K": [0.031, 0.3, 2.9, 25], "600 K": [0.027, 0.27, 2.7, 25], "900 K": [0.026, 0.26, 2.5, 24]}, "third": {"300 K": [0.031, 0.3, 2.9, 25], "600 K": [0.027, 0.27, 2.7, 25], "900 K": [0.026, 0.25, 2.5, 23]}}, "fermi_level_below_the_valence_band_top_eV": {"300 K": [-0.09, -0.03, 0.05, 0.21], "600 K": [-0.25, -0.13, 0.0, 0.2], "900 K": [-0.43, -0.25, -0.07, 0.17]}, "conductivity_mass_in_electron_masses": {"300 K": [0.92, 0.93, 0.98, 1.1], "600 K": [1.0, 1.0, 1.0, 1.1], "900 K": [1.1, 1.1, 1.1, 1.2]}, "seebeck_mass_in_electron_masses": {"300 K": [1.3, 1.3, 1.5, 2.0], "600 K": [1.6, 1.7, 1.7, 2.0], "900 K": [1.8, 1.8, 1.9, 2.0]}, "highest_power_factor_over_relaxation_time_1e10_W_per_m_K2_s": {"300 K": 9.4, "600 K": 30, "900 K": 52}, "doping_at_that_power_factor_per_cm3": {"300 K": 5e+20, "600 K": 9e+20, "900 K": 1e+21}, "seebeck_coefficient_at_that_power_factor_microvolt_per_K": {"300 K": 83, "600 K": 114, "900 K": 148}, "with_a_coefficient_of_at_least_100_microvolt_per_K": {"highest_power_factor_over_relaxation_time_1e10_W_per_m_K2_s": {"300 K": 9.1}, "doping_at_that_power_factor_per_cm3": {"300 K": 3e+20}, "seebeck_coefficient_at_that_power_factor_microvolt_per_K": {"300 K": 102}}, "gap_of_these_bands_eV": 2.79}, "structure": {"cell": {"a": 7.053, "b": 12.215, "c": 7.05, "beta": 109.49}, "sites": [["Sr", "2a", 0, 0, 0], ["Ca", "2d", 0, 0.5, 0.5], ["Ca", "4g", 0, 0.3331, 0], ["Ca", "4h", 0, 0.1664, 0.5], ["S", "4i", 0.2561, 0, 0.7447], ["S", "8j", 0.2446, 0.3294, 0.746]], "relaxed_in": "r²SCAN", "starting_structure": "a calculated one from the Alexandria database"}, "ground_state": {"method": "r²SCAN", "program": "dft", "energy_above_hull_meV_per_atom": 10, "magnetic_order": "none"}, "notes_on_the_results": {"notes": ["The bands have a gap of 2.79 eV, against a gap of 2.82 eV without spin–orbit coupling.", "Within 0.3 eV of their top, the valence bands have maxima at Γ (one valley, shared by 2 bands) and at Γ (one valley, 0.09 eV lower).", "The highest power factor is sought among the dopings of 10¹⁷ to 10²¹ per cm³ that give the coefficient the carriers' own sign, and leave the Fermi level within 0.5 eV of the gap. At 900 K it is still rising at one of those limits. At 300 K its coefficient is under 100 μV/K in size, so the carriers' own conduction of heat would leave a poor thermoelectric."]}, "run_times": {"this_property": ["r²SCAN+SOC single point with band energies, 3 runs (12 atoms, 36 k-points): from 22 s (bands at 46 k-points) to 71 s (bands at 234 k-points) on 16 vCPUs (AMD EPYC), summing to 2.6 min.", "BoltzTraP2, band interpolation and Boltzmann transport (12 atoms, 15 bands, 430 irreducible k-points): 6 s on 4 vCPUs (Intel Xeon).", "BoltzTraP2, band interpolation and search for valleys (12 atoms, 15 bands, 430 irreducible k-points): 3 s on 4 vCPUs (Intel Xeon).", "Together these used 42 vCPU-minutes."]}}